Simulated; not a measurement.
{"formula": "VGe2", "space_group": "P6_422", "property": "optical response and colour of a metal", "method": {"name": "r²SCAN", "program": "dft", "known_error": "In our tests on 21 metals, its reflectance near 633 nm missed the measured one by 4 percentage points in the median, but by 19 to 28 in copper, TiN and AuAl₂, and in an earlier test by 38 in VN."}, "notes": ["The spectrum is that of independent particles, without local fields or spin–orbit coupling. The free electrons' damping isn't calculated, but taken as 0.1 eV. The transitions between bands are smeared by 0.1 eV, and their lifetimes, which would smooth peaks and dips, are left out.", "A reflectance is a flat surface's at normal incidence, and the colour is that of its mirror reflection in daylight. They and ε are means over polarisations. The film is free-standing and has that mean ε, and the sunlight is AM1.5G. The sphere is far smaller than the wavelength, and a value for a range is a mean over photon energy. The dip is the lowest clear local minimum from 390 to 750 nm, and its place is only rough.", "These are the figures of the magnetic order that is given, and can change much with that order. The plasma energy and colour can be far off if the moments are false.", "The lowest plasmon is taken as the first energy at which ε₁ rises through zero with an ε₂ under 2, or under 5 if that zero is sharp. The strongest peak of energy loss can lie far higher. Over 8 eV ε₁ often grazes zero, so the plasmon can be many eV wide, and another zero could have counted. Its energy hasn't been tested against measurement."], "caution": "The crystal's structure or ground state is in some doubt; see the notes after the results.", "values": {"unscreened_plasma_energy_of_free_electrons_eV": 2.78, "least_unscreened_plasma_energy_over_polarisations_eV": 2.65, "polarisation_of_plasmon_and_onset": "along c", "lowest_plasmon_eV": 19.4, "interband_onset_eV": null, "reflectance_percent": {"450 nm": 49, "550 nm": 51, "633 nm": 56, "650 nm": 57}, "permittivity_at_633_nm": {"ε1": 7.9, "ε2": 28}, "dip_in_reflectance": {"wavelength_nm": 430, "reflectance_percent": 48}, "interband_ε2": {"0.5 eV": 34, "0.75 eV": 20, "1 eV": 23, "1.25 eV": 30, "1.5 eV": 30, "2 eV": 27, "3 eV": 20, "5 eV": 24}, "colour_CIELAB": {"L*": 77, "a*": 2, "b*": 3, "C*": 3}, "sunlight_absorbed_by_an_opaque_piece_percent": 46, "daylight_through_a_10_nm_film_percent": 19, "width_of_hyperbolic_range_eV": 0.0, "absorption_of_a_small_sphere_in_water_um2_per_um3": {"400 to 700 nm": 8.7, "700 to 1350 nm": 2.7}, "mean_interband_ε2_from_800_to_2500_nm": 26}, "structure": {"cell": {"a": 4.775, "c": 6.582}, "sites": [["V", "3c", 0.5, 0, 0], ["Ge", "6i", 0.1662, 0.3324, 0]], "relaxed_in": "r²SCAN", "starting_structure": "a guess, made by putting other elements into another crystal's structure, and relaxing or resizing it with learned potentials"}, "ground_state": {"method": "r²SCAN", "program": "dft", "energy_above_hull_meV_per_atom": 95, "magnetic_order": "ferromagnetic"}, "notes_on_the_results": {"notes": ["The free electrons' plasma energy is 2.78 eV (2.6 across c and 3.0 along c). The plasmon is given for light polarised along c, where the crystal conducts best. That polarisation's ε₁ first rises through zero at 0.56 eV, but with an ε₂ of 26 that is too damped to count as a plasmon. The lowest zero that is sharp, or has little loss, is the plasmon at 19.40 eV.", "Up to 8 eV, the mean ε₂ of the transitions between bands has local peaks of 35 at 1.7 eV and 25 at 3.6 eV. For light polarised along c, the ε₂ of the transitions between bands is already over 1 at 0.3 eV, the lowest energy that is looked at, so no onset is given. A clear window, in which it stays under 1 just above the plasmon, is looked for only where the plasmon lies under 5 eV.", "The absorption of a small sphere of it in water has no strong, clear peak between 0.5 and 5 eV, but rises to 22 μm² per μm³ by 5 eV. The sphere's plasmon needs ε₁ near −3.5 and a small ε₂.", "From 4.09 eV to 4.95 eV, ε₁ is negative for one polarisation and positive for another. But to count as hyperbolic it has to be larger in size than ε₂ in both, and no such range is 0.05 eV wide. Within that stretch it comes nearest at 4.36 eV, where ε is 3.7 + 22i across c and −4.8 + 28i along c.", "The remaining notes are on the crystal's structure and ground state.", "Learned potentials relaxed some other structures of this formula and put them higher, and DFT didn't calculate them, so one may still be lower.", "DFT often gives a metal weak moments that the real one lacks, so this one's may not be real."]}, "run_times": {"this_property": ["r²SCAN single point with independent-particle optics (9 atoms, 864 k-points, 56 empty bands, spin-polarised): 49 min on 4 vCPUs (AMD EPYC)."]}}